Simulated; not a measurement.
{"formula": "Y4SiAsTe2", "space_group": "P2/m", "property": "Bader charges", "method": {"name": "r²SCAN+rVV10, with Bader's analysis of the density", "program": "our DFT code", "known_error": "In our tests on over 100 crystals, our DFT code's and VASP's mean charges of an element differed by 0.01 e in the median, and by about 0.3 e at most, in perchlorates, where our DFT code's match a calculation with all the electrons."}, "notes": ["A Bader charge is not an oxidation state: in a salt it's usually smaller, and in an alloy it also counts how the atoms share the space.", "Our own script averages the atoms' charges, and gives any maximum of the density on a bond between two like atoms of a non-metal or metalloid to those atoms.", "Electrons between the atoms, as in an electride, count as an atom's unless the density has a maximum there.", "The values leave out spin–orbit coupling."], "structure": {"cell": {"a": 7.281, "b": 4.203, "c": 7.442, "beta": 108.94}, "sites": [["Y", "2m", 0.2564, 0, 0.7813], ["Y", "2n", 0.236, 0.5, 0.2191], ["Si", "1a", 0, 0, 0], ["As", "1e", 0.5, 0.5, 0], ["Te", "1f", 0, 0.5, 0.5], ["Te", "1g", 0.5, 0, 0.5]], "relaxed_in": "r²SCAN+rVV10", "starting_structure": "a calculated one from the Alexandria database"}, "values": {"mean_charges_e": {"Y": 1.74, "Si": -2.17, "As": -1.94, "Te": -1.42}, "mean_basin_volumes_Å3": {"Y": 16.4, "Si": 35.1, "As": 34.4, "Te": 40.2}}, "ground_state": {"method": "r²SCAN+rVV10", "program": "our DFT code", "energy_above_hull_meV_per_atom": 0, "magnetic_order": "none"}, "run_times": {"this_property": ["Our DFT code, r²SCAN+rVV10 single point with Bader charges (8 atoms, 384 k-points): 15 s on 16 vCPUs (AMD EPYC)."]}}